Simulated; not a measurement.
{"formula": "VCr2Mn", "space_group": "Immm", "property": "electric field gradients and quadrupole couplings", "method": {"name": "r²SCAN", "program": "dft", "known_error": "In our tests on 74 crystals, none a known magnet or with a U, 83 quadrupole couplings lay typically 10% from the measured ones, but small ones can be far off, and in four salts with nearly degenerate d orbitals Fe's Mössbauer splittings were mostly 1.6 to 3 times too large."}, "notes": ["The gradients are for atoms at rest. Vzz is the tensor's principal value of largest size. A coupling is the size of eQVzz/h, for the isotope's tabulated quadrupole moment Q (Stone, IAEA, INDC(NDS)-0833, 2021).", "The gradients are those of the magnetic state, whose order, uneven filling of the orbitals or slight distortion can give a site a gradient or an asymmetry that the structure's symmetry forbids. Where it makes a site's atoms differ, the largest is given. An NQR line leaves out the hyperfine field of that order, which would split it.", "The remaining notes are on the crystal's structure and ground state.", "r²SCAN puts the magnetic metals Cr, Fe and Co too low in energy beside many of their compounds, so one that has been made can seem unstable, most of all where that element is among its competing phases.", "r²SCAN can give a metal moments that are too large, or that the real one lacks, and can choose the wrong order."], "caution": "Some of these results are doubtful; see the notes after them.", "structure": {"cell": {"a": 3, "b": 4.184, "c": 8.406}, "sites": [["V", "2a", 0, 0, 0], ["Cr", "4j", 0.5, 0, 0.2463], ["Mn", "2c", 0.5, 0.5, 0]], "relaxed_in": "r²SCAN", "starting_structure": "a calculated one from the Alexandria database"}, "values": {"sites": {"V": {"Vzz_1e21_V_per_m2": -1.96, "asymmetry": 0.48, "Vzz_axis": "along a", "isotope": "51V", "quadrupole_coupling_size_MHz": 2.47, "highest_NQR_line_MHz": 0.517}, "Cr": {"Vzz_1e21_V_per_m2": 0.15, "asymmetry": 0.18, "isotope": "53Cr", "quadrupole_coupling_size_MHz": 0.528, "highest_NQR_line_MHz": 0.265}, "Mn": {"Vzz_1e21_V_per_m2": -2.02, "asymmetry": 0.88, "isotope": "55Mn", "quadrupole_coupling_size_MHz": 16.1, "highest_NQR_line_MHz": 4.34}}}, "ground_state": {"method": "r²SCAN", "program": "dft", "energy_above_hull_meV_per_atom": 28, "magnetic_order": "antiferromagnetic"}, "notes_on_the_results": {"notes": ["By Löwdin's projections, V's d orbitals hold 3.97 electrons, and dxy + dx²−y² − (dxz + dyz)/2 − dz² is −0.01, with z along the axis of Vzz. These counts move charge from anions to cations, so they compare only between sites with like neighbours, and to about 0.03 electron. A positive imbalance makes Vzz more positive, but uneven p orbitals, which aren't counted, often outweigh it.", "At Cr and Mn, a coarser mesh of k-points may change the gradient by up to a quarter, or by 0.04 × 10²¹ V/m² where it is small.", "Where the asymmetry is near 1, Vzz's sign and axis say little."]}, "run_times": {"this_property": ["r²SCAN single point with electric field gradients, 2 runs (8 atoms, spin-polarised): 45 s (1,760 k-points) and 2.6 min (3,640 k-points) on 16 vCPUs (Intel Xeon).", "r²SCAN single point (8 atoms, 840 k-points, spin-polarised): 17 s on 16 vCPUs (AMD EPYC).", "Together these used 58 vCPU-minutes."]}}